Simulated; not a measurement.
{"formula": "GaN", "space_group": "P6_3mc", "property": "the gap and the moments in HISS, a hybrid with two range separations", "method": {"name": "a middle-range hybrid, starting from the crystal as relaxed in r²SCAN", "program": "dft", "run_in": "HISS", "in_general": "HISS has exact exchange only at middle range (Lucero et al., 2012). Spin–orbit coupling and zero-point motion are left out. Allowing for those, in our tests it usually beat HSE06 in main-group semiconductors above 1.5 eV (tetrahedral ones mostly within 0.3), copper and silver halides, and wide-gap ionic crystals, though there it stays too narrow. Narrower gaps were too wide, and transition-metal oxides' by up to 3 eV. The DFT code gives the levels and the moments, and our own scripts find the band edges among them.", "caveats": ["The authors of HISS fitted its three parameters partly to the band gaps of a small set of solids, and this crystal may have been among them."]}, "notes": ["The DFT code calculated the crystal as relaxed in r²SCAN, with no atom moved, in HISS, which has exact exchange only at middle range, on PBE: at most 36%, where two electrons are 0.8 Å apart, and none where they meet or are far apart."], "structure": {"cell": {"a": 3.183, "c": 5.183}, "sites": [["Ga", "2b", "1/3", "2/3", 0], ["N", "2b", "1/3", "2/3", 0.3769]], "relaxed_in": "r²SCAN", "starting_structure": "a calculated one from the Materials Project"}, "values": {"band_gap_by_HISS_in_eV": 4.05, "excess_of_the_least_direct_gap_over_the_band_gap_by_HISS_in_eV": 0}, "notes_on_the_results": {"notes": ["Band gap (HISS): 4.05 eV, direct, at Γ. r²SCAN's own gap is 2.35 eV, and direct."]}, "run_times": {"this_calculation": ["HISS single point (4 atoms, 245 k-points): 7 s on 16 vCPUs (Intel Xeon)."]}}